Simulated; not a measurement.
{"formula": "Y3Co", "space_group": "Pnma", "property": "Bader charges", "method": {"name": "r²SCAN, with Bader's analysis of the density", "program": "our DFT code", "known_error": "In our tests on over 100 crystals, our DFT code's and VASP's mean charges of an element differed by 0.01 e in the median, and by about 0.3 e at most, in perchlorates, where our DFT code's match a calculation with all the electrons."}, "notes": ["Sites are numbered by element in the order of the structure's list, and are given only where an element's atoms differ by 0.05 e or more.", "A Bader charge is not an oxidation state: in a salt it's usually smaller, and in an alloy it also counts how the atoms share the space.", "Our own script averages the atoms' charges, and gives any maximum of the density on a bond between two like atoms of a non-metal or metalloid to those atoms.", "Electrons between the atoms, as in an electride, count as an atom's unless the density has a maximum there.", "The remaining notes are on the crystal's structure and ground state.", "r²SCAN puts the magnetic metals Cr, Fe and Co too low in energy beside many of their compounds, so one that has been made can seem unstable, most of all where that element is among its competing phases.", "r²SCAN can give a metal moments that are too large, or that the real one lacks, and can choose the wrong order."], "caution": "The crystal's structure or ground state is in some doubt; see the notes after the results.", "structure": {"cell": {"a": 6.993, "b": 9.518, "c": 6.349}, "sites": [["Y", "4c", 0.0449, 0.25, 0.1394], ["Y", "8d", 0.1746, 0.0687, 0.6781], ["Co", "4c", 0.388, 0.25, 0.9569]], "relaxed_in": "r²SCAN", "starting_structure": "a calculated one from the Materials Project"}, "values": {"mean_charges_e": {"Y": 0.91, "Co": -2.72}, "charges_of_unlike_sites_e": {"Y1": 1.01, "Y2": 0.86}, "mean_basin_volumes_Å3": {"Y": 23.6, "Co": 34.8}}, "ground_state": {"method": "r²SCAN", "program": "our DFT code", "energy_above_hull_meV_per_atom": 28, "magnetic_order": "antiferromagnetic"}, "notes_on_the_results": {"notes": ["The remaining notes are on the crystal's structure and ground state.", "Another structure of this formula, one from the Materials Project in space group P2_12_12_1, lies 8 meV per atom below the crystal."]}, "run_times": {"this_property": ["Our DFT code, r²SCAN single point with Bader charges, 2 runs (16 atoms, 240 k-points, spin-polarised): 2.2 to 3.9 min each on 16 vCPUs (AMD EPYC)."]}}